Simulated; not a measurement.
{"formula": "La3Sn7", "space_group": "Cmmm", "property": "surface energy and work function", "of": {"face": "(0 1 0)", "termination": "Sn, with La at 0.84 Å beneath it as cut"}, "method": {"name": "r²SCAN on a slab", "program": "dft", "known_error": "In our r²SCAN tests, work functions were 0.2 eV too low on average and up to 0.7 (37 faces of 16 crystals), and five elements' mean surface energies within 21% of measurement; compounds' are untested."}, "notes": ["The surface stress is rough: in our test on one face of a metal, it went from 0.8 to 1.9 N/m with the mesh and the thickness.", "The cut breaks 18.6 La–Sn (3.62 Å) and 9.3 Sn–Sn (2.99 Å) bonds per nm², for the two new faces together.", "The slab is bare and stoichiometric. A learned potential (PET-OMat) chose its cut and starting positions, from which r²SCAN relaxed it. A reconstruction may have been missed, and no other thickness was tried.", "The values leave out spin–orbit coupling."], "values": {"surface_energy_J_per_m2": 0.8, "work_function_eV": 3.31, "tensile_surface_stress_averaged_over_directions_N_per_m": -2.0, "outer_atoms_move_out_from_slab_middle_A": {"Sn": -0.79}}, "structure": {"cell": {"a": 4.582, "b": 26.847, "c": 4.692}, "sites": [["La", "2a", 0, 0, 0], ["La", "4i", 0, 0.183, 0], ["Sn", "2c", 0.5, 0, 0.5], ["Sn", "4i", 0, 0.4072, 0], ["Sn", "4j", 0, 0.0939, 0.5], ["Sn", "4j", 0, 0.2858, 0.5]], "relaxed_in": "r²SCAN", "starting_structure": "a measured one from the Crystallography Open Database", "slab": {"atoms": 10, "thickness_A": 13.4, "surface_cell": {"a": 4.58, "b": 4.69, "gamma": 90.0}}}, "ground_state": {"method": "r²SCAN", "program": "dft", "energy_above_hull_meV_per_atom": 1, "magnetic_order": "none"}, "run_times": {"this_property": ["The learned potential PET-OMat, first guess at the structure, which DFT may not use (10 atoms): 10 s on 4 vCPUs (AMD EPYC).", "The learned potential PET-OMat, screening and relaxations of candidate slabs, 3 runs (at most 112 atoms): from 23 s (1 face) to 3.4 min (14 faces) on 16 vCPUs (Intel Xeon), summing to 4.2 min.", "r²SCAN relaxation in a fixed cell, 4 runs (cell with vacuum): from 17 s (10 atoms, 64 k-points, 5 steps) to 2.3 min (30 atoms, 24 k-points, 7 steps) on 16 vCPUs (AMD EPYC), summing to 5.3 min.", "r²SCAN single point, 6 runs: from 21 s (10 atoms, 720 k-points) to 1.8 min (30 atoms, 48 k-points, cell with vacuum) on 16 vCPUs (AMD EPYC), summing to 5.5 min.", "r²SCAN single point (10 atoms, 144 k-points, cell with vacuum): 44 s on 4 vCPUs (AMD EPYC).", "Together these used 4.0 vCPU-hours.", "These runs were for 4 cuts of its faces together."]}}